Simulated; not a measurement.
{"formula": "Na2CdPdF6", "space_group": "P2_1/c", "property": "relaxed structure and formation energy", "method": {"name": "r²SCAN", "program": "dft", "known_error": "On oxides and halides in our tests, it missed measured formation enthalpies by 0.07 eV per atom and volumes by 1% on average. Its competing phases and elements may have used any of our builds. Put on one zero, their energies agreed within 0.13 meV per atom in nine of ten, but about one magnetic run in fifty ended in another state."}, "notes": ["A learned potential took the relaxation's first steps, and DFT finished it. No distortion of lower symmetry was looked for, except any that an order of spins or orbitals brings, so the crystal may be unstable against one.", "The hull is built from a list of measured and predicted phases of these elements, in the same method. Most of those were relaxed by a learned potential and then loosely by DFT, which in a few left the potential's cell as it was.", "In our tests the cohesive energies of 22 transition metals missed by 0.4 eV per atom on average, and a compound carries its elements' errors in proportion.", "A label such as F1 counts that element's sites, in the structure's order.", "The formation energy is relative to bcc Na, hcp Cd, fcc Pd (ferromagnetic in r²SCAN, unlike the real metal; the moments lower that metal by about 10 meV per Pd atom) and F₂ molecules.", "Our list of phases has no other structure of this formula, so none was compared.", "In our tests on compounds of Rh, Ir, Pd, Pt or Au with oxygen or a halogen, the gap in r²SCAN was typically 30 to 50% narrower than HSE06's, which may itself be too wide."], "values": {"formation_energy_eV_per_atom": -2.319, "energy_above_hull_meV_per_atom": 66, "cohesive_energy_eV_per_atom": 3.58, "band_gap_eV": 1.97, "gap_is_direct": false, "least_direct_gap_eV": 2.0, "density_g_per_cm3": 4.39, "volume_Å3_per_atom": 14.32, "magnetic_order": "none", "dimensions_of_bonding": 3, "is_polar": false, "nearest_neighbours_Å": {"Pd–F": 1.97, "Cd–F": 2.11, "Na–F": 2.2}, "neighbours": {"Na": "6 F at 2.20 to 2.55 Å [distorted NaF₆ trigonal prism]", "Cd": "6 F (2 at 2.11, 2 at 2.29 and 2 at 2.32 Å) [CdF₆ octahedron, uneven bonds, angles 79 to 101°]", "Pd": "4 F (2 at 1.97 and 2 at 1.99 Å) [PdF₄ square]", "F1": "1 Cd at 2.11 Å and 2 Na at 2.20 and 2.24 Å", "F2": "1 Pd at 1.99 Å, 1 Cd at 2.32 Å and 2 Na at 2.33 and 2.37 Å", "F3": "1 Pd at 1.97 Å, 1 Cd at 2.29 Å and 2 Na at 2.38 and 2.55 Å"}, "shortest_distances_of_other_pairs_Å": {"Na–Pd": 3.43, "Na–Cd": 3.49, "Na–Na": 3.62, "Cd–Pd": 3.83}, "lowest_mixture_of_other_formulas": [{"formula": "Na2PdF4", "space_group": "P2_1/c", "share_of_atoms": 0.7, "formation_energy_eV_per_atom": -2.337, "structure_is_from": "the Materials Project"}, {"formula": "CdF2", "space_group": "Fm-3m", "share_of_atoms": 0.3, "formation_energy_eV_per_atom": -2.495, "structure_is_from": "the Materials Project"}], "energy_above_that_mixture_meV_per_atom": 66}, "structure": {"cell": {"a": 5.242, "b": 5.599, "c": 10.892, "beta": 116.38}, "sites": [["Na", "4e", 0.2848, 0.0636, 0.7535], ["Cd", "2a", 0, 0, 0], ["Pd", "2d", 0.5, 0, 0.5], ["F", "4e", 0.0426, 0.091, 0.1958], ["F", "4e", 0.3308, 0.696, 0.0978], ["F", "4e", 0.4132, 0.2175, 0.0831]], "relaxed_in": "r²SCAN", "before_relaxation": {"source": "a calculated one from the Alexandria database", "space_group": "P2_1/c", "cell": {"a": 5.408, "b": 5.688, "c": 11.066, "beta": 115.77}, "sites": [["Na", "4e", 0.2842, 0.0616, 0.7548], ["Cd", "2a", 0, 0, 0], ["Pd", "2d", 0.5, 0, 0.5], ["F", "4e", 0.0337, 0.0973, 0.1921], ["F", "4e", 0.3369, 0.6976, 0.0993], ["F", "4e", 0.4068, 0.2192, 0.0811]]}}, "notes_on_the_results": {"notes": ["Through its 6 F, Na shares edges with 2 Na, 2 Cd and 1 Pd, and corners with 2 Na (Na–F–Na 133°), 2 Cd and 2 Pd. Through its 6 F, Cd shares edges with 4 Na, and corners with 4 Na and 4 Pd. Through its 4 F, Pd shares edges with 2 Na, and corners with 4 Na and 4 Cd.", "No moments survive from a start with parallel spins.", "The band gap is indirect, from Γ to the zone-boundary point k = (0.5, 0.5, 0). The least direct gap lies at the zone-boundary point k = (0.5, 0.5, −0.5). Here k is in the reciprocal axes of the conventional cell."]}, "run_times": {"relaxation_and_ground_state": ["The learned potential PET-MAD, first guess at the structure, which DFT may not use (20 atoms): 16 s on 4 vCPUs (Intel Xeon).", "r²SCAN single point (20 atoms, 36 k-points, spin-polarised): 35 s on 4 vCPUs (Intel Xeon).", "r²SCAN single point (20 atoms, 144 k-points): 13 s on 16 vCPUs (Intel Xeon).", "r²SCAN relaxation (20 atoms, 36 k-points, 5 steps): 10 s on 16 vCPUs (Intel Xeon).", "r²SCAN single point with band energies, 2 runs (20 atoms, 36 k-points): 9 s (bands at 30 k-points) and 38 s (bands at 94 k-points) on 16 vCPUs (Intel Xeon).", "r²SCAN single point with band energies (20 atoms, 36 k-points, bands at 10 k-points): 18 s on 4 vCPUs (Intel Xeon).", "Together these used 23 vCPU-minutes."]}}